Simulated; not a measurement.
{"series": "The Cu–Sn system (further candidates)", "what_changes": "the structure, and the share of Sn where the formulas differ", "about": "These values are gathered from the members' own records, and the series may have further members that aren't given here. A pair of members is compared in the methods that have both. The methods disagree on it if two put it in opposite orders, each by more than any stated margin, and it's otherwise too close to tell if one is within that margin. Signs are counted likewise. A percentage is null where the mean size is within the margin. Agreement between methods doesn't show that they're right.", "quantities": [{"quantity": "the mean ρλ at 295 K, in 1e-16 Ω m²", "methods_and_checks": ["Plane-wave PAW DFT in our DFT code, on perfect crystals, each at its functional's own 0 K lattice."], "members": [{"member": "Cu3Sn (space group P6_3/mmc)", "note": "In HSE06 the program warned of a possible lower state, with a gap or unpaired spins, though true metals can get that warning too. A search of the primitive cell found none.", "r²SCAN": 9.85, "PBEsol": 9.76, "RPBE": 10.5, "r²SCAN with spin–orbit coupling": 9.96, "LAK": 9.82, "TASK": 9.89, "HSE06": 9.98}, {"member": "Cu3Sn (space group Pmmn)", "note": "In HSE06 the program warned of a possible lower state, with a gap or unpaired spins, though true metals can get that warning too. A search of the primitive cell found none.", "r²SCAN": 9.7, "PBEsol": 9.6, "RPBE": 10.4, "r²SCAN with spin–orbit coupling": 9.79, "LAK": 9.72, "TASK": 9.76, "HSE06": 9.96}, {"member": "CuSn (space group P6_3/mmc)", "r²SCAN": 9.22, "PBEsol": 8.99, "RPBE": 9.28, "r²SCAN with spin–orbit coupling": 9.26, "LAK": 9.57, "TASK": 9.22, "HSE06": 9.11, "r²SCAN in VASP": 9.35}], "agreement": {"margin": 0.05, "all methods": {"on_each_member's_sign": {"agree": 3, "disagree": 0}, "on_each_pair's_order": {"agree": 2, "disagree": 0, "too_close_to_tell": 1}}, "PBEsol against r²SCAN": {"on_each_member's_sign": {"agree": 3, "disagree": 0}, "on_each_pair's_order": {"agree": 3, "disagree": 0}, "mean_difference": -0.14, "mean_absolute_difference_as_percent_of_the_mean_size": 1.5, "mean_absolute_difference_in_changes_between_members_as_percent_of_their_mean_size": 22.2}, "RPBE against r²SCAN": {"on_each_member's_sign": {"agree": 3, "disagree": 0}, "on_each_pair's_order": {"agree": 3, "disagree": 0}, "mean_difference": 0.47, "mean_absolute_difference_as_percent_of_the_mean_size": 4.9, "mean_absolute_difference_in_changes_between_members_as_percent_of_their_mean_size": 101.6}, "r²SCAN with spin–orbit coupling against r²SCAN": {"on_each_member's_sign": {"agree": 3, "disagree": 0}, "on_each_pair's_order": {"agree": 3, "disagree": 0}, "mean_difference": 0.08, "mean_absolute_difference_as_percent_of_the_mean_size": 0.8, "mean_absolute_difference_in_changes_between_members_as_percent_of_their_mean_size": 11.1}, "LAK against r²SCAN": {"on_each_member's_sign": {"agree": 3, "disagree": 0}, "on_each_pair's_order": {"agree": 3, "disagree": 0}, "mean_difference": 0.113, "mean_absolute_difference_as_percent_of_the_mean_size": 1.4, "mean_absolute_difference_in_changes_between_members_as_percent_of_their_mean_size": 60.3}, "TASK against r²SCAN": {"on_each_member's_sign": {"agree": 3, "disagree": 0}, "on_each_pair's_order": {"agree": 3, "disagree": 0}, "mean_difference": 0.0333, "mean_absolute_difference_as_percent_of_the_mean_size": 0.3, "mean_absolute_difference_in_changes_between_members_as_percent_of_their_mean_size": 9.5}, "HSE06 against r²SCAN": {"on_each_member's_sign": {"agree": 3, "disagree": 0}, "on_each_pair's_order": {"agree": 2, "disagree": 0, "too_close_to_tell": 1}, "mean_difference": 0.0933, "mean_absolute_difference_as_percent_of_the_mean_size": 1.7, "mean_absolute_difference_in_changes_between_members_as_percent_of_their_mean_size": 58.7}}}, {"quantity": "the bulk's mean phonon-limited resistivity at 295 K, in µΩ cm", "methods_and_checks": ["Plane-wave PAW DFT in our DFT code, on perfect crystals, each at its functional's own 0 K lattice. The linearised Boltzmann equation was solved with harmonic phonons and their couplings from density-functional perturbation theory. It leaves out thermal expansion, anharmonicity, defects, and scattering by other electrons or by spins. A mean resistivity is that of the mean conductivity. A mean free path is the Fermi surface's ρλ over the resistivity, unless it's weighted by the current. This method missed its lab check. At room temperature the main method differed from the measured phonon-limited resistivities of 10 compounds by a factor of 1.6 on average (7 too low). Studies of one compound can differ by 70%. It differed from 16 less certain values, most of which include defects' resistance, by a factor of 1.9 on average (15 too low)."], "members": [{"member": "Cu3Sn (space group P6_3/mmc)", "r²SCAN": 7.1, "PBEsol": 6.86, "RPBE": 8.47, "r²SCAN with spin–orbit coupling": 7.28}, {"member": "Cu3Sn (space group Pmmn)", "r²SCAN": 6.09, "PBEsol": 5.87, "RPBE": 7.35, "r²SCAN with spin–orbit coupling": 6.22}, {"member": "CuSn (space group P6_3/mmc)", "r²SCAN": 5.84, "PBEsol": 5.36, "RPBE": 7.02, "r²SCAN with spin–orbit coupling": 6.03}], "agreement": {"margin": 0.05, "all methods": {"on_each_member's_sign": {"agree": 3, "disagree": 0}, "on_each_pair's_order": {"agree": 3, "disagree": 0}}, "PBEsol against r²SCAN": {"on_each_member's_sign": {"agree": 3, "disagree": 0}, "on_each_pair's_order": {"agree": 3, "disagree": 0}, "mean_difference": -0.313, "mean_absolute_difference_as_percent_of_the_mean_size": 4.9, "mean_absolute_difference_in_changes_between_members_as_percent_of_their_mean_size": 20.6}, "RPBE against r²SCAN": {"on_each_member's_sign": {"agree": 3, "disagree": 0}, "on_each_pair's_order": {"agree": 3, "disagree": 0}, "mean_difference": 1.27, "mean_absolute_difference_as_percent_of_the_mean_size": 20.0, "mean_absolute_difference_in_changes_between_members_as_percent_of_their_mean_size": 15.1}, "r²SCAN with spin–orbit coupling against r²SCAN": {"on_each_member's_sign": {"agree": 3, "disagree": 0}, "on_each_pair's_order": {"agree": 3, "disagree": 0}, "mean_difference": 0.167, "mean_absolute_difference_as_percent_of_the_mean_size": 2.6, "mean_absolute_difference_in_changes_between_members_as_percent_of_their_mean_size": 4.8}}}, {"quantity": "the mean resistivity of a 10 nm square line with diffuse walls at 295 K, in µΩ cm", "methods_and_checks": ["Plane-wave PAW DFT in our DFT code, on perfect crystals, each at its functional's own 0 K lattice. Each film or square line is a flawless single crystal at 295 K, with the bulk's bands, and with walls that are assumed to scatter every electron diffusely. Grain boundaries, liners, surface states and confinement are left out, so the narrowest widths only show that model's limit. It's solved in the relaxation-time approximation, in which each state takes the transport time of the nearest patch of the Fermi surface in the bulk's full Boltzmann solution for scattering by phonons. A mean is over 192 evenly spread orientations, as for long grains in series. This model passed its lab check on elemental metals' films. With diffuse faces the main method differed from 16 measured rises in resistivity of thin single-crystal films, of 6 elemental metals and nearly all from one laboratory, by 39% on average (12 too low), where our limit for passing is 50%, and gave about half of the one magnet's. It differed from 12 less certain values by a factor of 1.5 on average. An earlier study of this model missed a stricter limit on more films. Lines are unchecked. No compound has a firm check."], "members": [{"member": "Cu3Sn (space group P6_3/mmc)", "r²SCAN": 16.8, "PBEsol": 16.4, "RPBE": 18.7, "r²SCAN with spin–orbit coupling": 17.0}, {"member": "Cu3Sn (space group Pmmn)", "r²SCAN": 15.7, "PBEsol": 15.3, "RPBE": 17.5, "r²SCAN with spin–orbit coupling": 15.9}, {"member": "CuSn (space group P6_3/mmc)", "r²SCAN": 15.0, "PBEsol": 14.3, "RPBE": 16.2, "r²SCAN with spin–orbit coupling": 15.2}], "agreement": {"margin": 0.2, "all methods": {"on_each_member's_sign": {"agree": 3, "disagree": 0}, "on_each_pair's_order": {"agree": 3, "disagree": 0}}, "PBEsol against r²SCAN": {"on_each_member's_sign": {"agree": 3, "disagree": 0}, "on_each_pair's_order": {"agree": 3, "disagree": 0}, "mean_difference": -0.5, "mean_absolute_difference_as_percent_of_the_mean_size": 3.2, "mean_absolute_difference_in_changes_between_members_as_percent_of_their_mean_size": 16.7}, "RPBE against r²SCAN": {"on_each_member's_sign": {"agree": 3, "disagree": 0}, "on_each_pair's_order": {"agree": 3, "disagree": 0}, "mean_difference": 1.63, "mean_absolute_difference_as_percent_of_the_mean_size": 10.3, "mean_absolute_difference_in_changes_between_members_as_percent_of_their_mean_size": 38.9}, "r²SCAN with spin–orbit coupling against r²SCAN": {"on_each_member's_sign": {"agree": 3, "disagree": 0}, "on_each_pair's_order": {"agree": 3, "disagree": 0}, "mean_difference": 0.2, "mean_absolute_difference_as_percent_of_the_mean_size": 1.3, "mean_absolute_difference_in_changes_between_members_as_percent_of_their_mean_size": 0.0}}}]}